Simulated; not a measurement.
{"formula": "Ag3NbTe2S2", "space_group": "Cmm2", "property": "Bader charges", "method": {"name": "r²SCAN+rVV10, with Bader's analysis of the density", "program": "our DFT code", "known_error": "In our tests on over 100 crystals, our DFT code's and VASP's mean charges of an element differed by 0.01 e in the median, and by about 0.3 e at most, in perchlorates, where our DFT code's match a calculation with all the electrons."}, "notes": ["A Bader charge is not an oxidation state: in a salt it's usually smaller, and in an alloy it also counts how the atoms share the space.", "Our own script averages the atoms' charges, and gives any maximum of the density on a bond between two like atoms of a non-metal or metalloid to those atoms.", "The values leave out spin–orbit coupling.", "The remaining notes are on the crystal's structure and ground state.", "r²SCAN+rVV10 puts Cu's and Ag's filled d levels too high, so such a compound's gap is typically 0.6 to 1.1 eV too narrow, and can close."], "values": {"mean_charges_e": {"Ag": 0.21, "Nb": 1.57, "Te": -0.35, "S": -0.76}, "mean_basin_volumes_Å3": {"Ag": 23.2, "Nb": 15.2, "Te": 41.9, "S": 29.7}}, "structure": {"cell": {"a": 8.4, "b": 9.036, "c": 6.126}, "sites": [["Ag", "2a", 0, 0, 0], ["Ag", "4c", 0.25, 0.25, 0.4954], ["Nb", "2a", 0, 0, 0.4981], ["Te", "4d", 0.267, 0, 0.7504], ["S", "4e", 0, 0.2091, 0.2779]], "relaxed_in": "r²SCAN+rVV10", "starting_structure": "a calculated one from the Open Quantum Materials Database"}, "ground_state": {"method": "r²SCAN+rVV10", "program": "our DFT code", "energy_above_hull_meV_per_atom": 137, "magnetic_order": "none"}, "run_times": {"this_property": ["Our DFT code, r²SCAN+rVV10 single point with Bader charges (8 atoms, 144 k-points): 30 s on 4 vCPUs (AMD EPYC)."]}}